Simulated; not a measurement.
{"formula": "BaGeWO6", "space_group": "P-31c", "property": "effective masses", "method": {"name": "r²SCAN without spin–orbit coupling or phonons, as the bare bands' conductivity masses, averaged over each edge's carriers at 300 K", "program": "The DFT code and BoltzTraP2 26.3.1", "known_error": "In our tests against HSE06 with spin–orbit coupling, r²SCAN's mean masses were 8% off for the electrons of 12 semiconductors and 13% off for the holes of nine, which were mostly too light."}, "notes": ["A carrier's mass is the harmonic mean over directions.", "The distance to the next band is the least at one k-point, among the states within 0.1 eV of the edge.", "A density-of-states mass gives the effective density of states at 300 K, and can lie under the conductivity mass where a band isn't parabolic.", "Spin–orbit coupling on its heavy atoms can change the masses markedly.", "The remaining notes are on the crystal's structure and ground state.", "The gap in r²SCAN is typically 20 to 30% too narrow, by our tests."], "values": {"electron_mass_mₑ": 0.96, "electron_masses_by_direction_mₑ": {"in the ab plane": 0.64, "along c": 33}, "electron_density_of_states_mass_mₑ": 1.8, "effective_density_of_conduction_states_at_300_K_per_cm3": 6.1e+19, "conduction_bottom_at": "Γ", "distance_to_the_next_conduction_band_eV": 0.0, "hole_mass_mₑ": 2.1, "hole_masses_by_direction_mₑ": {"in the ab plane": 2.6, "along c": 1.6}, "hole_density_of_states_mass_mₑ": 1.9, "effective_density_of_valence_states_at_300_K_per_cm3": 6.4e+19, "valence_top_at": "Γ", "distance_to_the_next_valence_band_eV": 0.14}, "structure": {"cell": {"a": 5.139, "c": 11.452}, "sites": [["Ba", "2b", 0, 0, 0], ["Ge", "2c", "1/3", "2/3", 0.25], ["W", "2d", "2/3", "1/3", 0.25], ["O", "12i", 0.0031, 0.3982, 0.1556]], "relaxed_in": "r²SCAN", "starting_structure": "a calculated one from the Alexandria database"}, "ground_state": {"method": "r²SCAN", "program": "dft", "energy_above_hull_meV_per_atom": 82, "magnetic_order": "none"}, "run_times": {"this_property": ["r²SCAN single point with band energies (18 atoms, 48 k-points, bands at 35 k-points): 20 s on 4 vCPUs (AMD EPYC).", "r²SCAN single point with band energies, 4 runs (18 atoms, 48 k-points): from 10 s (bands at 72 k-points) to 25 s (bands at 320 k-points) on 16 vCPUs (AMD EPYC), summing to 68 s.", "BoltzTraP2, band interpolation and Boltzmann transport (18 atoms, 10 bands, 185 irreducible k-points): 7 s on 4 vCPUs (AMD EPYC).", "Together these used 20 vCPU-minutes."]}}